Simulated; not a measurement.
{"formula": "AgInBr4", "space_group": "P-42c", "property": "Bader charges", "method": {"name": "r²SCAN+rVV10, with Bader's analysis of the density", "program": "our DFT code", "known_error": "In our tests on over 100 crystals, our DFT code's and VASP's mean charges of an element differed by 0.01 e in the median, and by about 0.3 e at most, in perchlorates, where our DFT code's match a calculation with all the electrons."}, "notes": ["A Bader charge is not an oxidation state: in a salt it's usually smaller, and in an alloy it also counts how the atoms share the space.", "Our own script averages the atoms' charges, and gives any maximum of the density on a bond between two like atoms of a non-metal or metalloid to those atoms.", "The remaining notes are on the crystal's structure and ground state.", "r²SCAN+rVV10 puts Cu's and Ag's filled d levels too high, so such a compound's gap is typically 1 to 2 eV too narrow, and can close."], "structure": {"cell": {"a": 5.808, "c": 11.74}, "sites": [["Ag", "2e", 0, 0, 0], ["In", "2b", 0.5, 0, 0.25], ["Br", "8n", 0.2717, 0.263, 0.6289]], "relaxed_in": "r²SCAN+rVV10", "starting_structure": "a calculated one, made by putting other elements into a structure from the Materials Project or the Crystallography Open Database and relaxing it with the learned potential PET-OMat"}, "values": {"mean_charges_e": {"Ag": 0.47, "In": 1.45, "Br": -0.48}, "mean_basin_volumes_Å3": {"Ag": 24.5, "In": 19.2, "Br": 38.6}}, "ground_state": {"method": "r²SCAN+rVV10", "program": "our DFT code", "energy_above_hull_meV_per_atom": 61, "magnetic_order": "none"}, "run_times": {"this_property": ["Our DFT code, r²SCAN+rVV10 single point with Bader charges (12 atoms, 100 k-points): 33 s on 4 vCPUs (Intel Xeon)."]}}